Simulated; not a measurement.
{"formula": "MgZnO2", "space_group": "Pmc2_1", "property": "relaxed structure and formation energy", "method": {"name": "r²SCAN", "program": "dft", "known_error": "On oxides and halides in our tests, it missed measured formation enthalpies by 0.07 eV per atom and volumes by 1% on average. Its competing phases and elements may have used one too. Put on one zero, their energies agreed within 0.13 meV per atom in nine of ten, but about one magnetic run in fifty ended in another state."}, "notes": ["A learned potential took the relaxation's first steps, and DFT finished it. No distortion of lower symmetry was looked for, except any that an order of spins or orbitals brings, so the crystal may be unstable against one.", "The hull is built from a list of measured and predicted phases of these elements, in the same method. Most of those were relaxed by a learned potential and then loosely by DFT, which in a few left the potential's cell as it was.", "A label such as O1 counts that element's sites, in the structure's order.", "The formation energy is relative to hcp Mg, hcp Zn and O₂ molecules.", "The gap in r²SCAN is typically 20 to 30% too narrow, by our tests."], "values": {"formation_energy_eV_per_atom": -2.253, "energy_above_hull_meV_per_atom": 51, "cohesive_energy_eV_per_atom": 4.47, "band_gap_eV": 2.66, "gap_is_direct": true, "least_direct_gap_eV": 2.66, "density_g_per_cm3": 4.28, "volume_Å3_per_atom": 11.81, "magnetic_order": "none", "dimensions_of_bonding": 3, "is_polar": true, "nearest_neighbours_Å": {"Mg–O": 1.96, "Zn–O": 1.97}, "neighbours": {"Mg": "4 O (2 at 1.96, 1 at 1.97 and 1 at 1.98 Å) [MgO₄ tetrahedron, angles 107 to 113°]", "Zn": "4 O (1 at 1.97, 2 at 1.98 and 1 at 1.99 Å) [ZnO₄ tetrahedron]", "O1": "2 Mg at 1.97 and 1.98 Å and 2 Zn at 1.98 Å", "O2": "2 Mg at 1.96 Å and 2 Zn at 1.97 and 1.99 Å"}, "shortest_distances_of_other_pairs_Å": {"Mg–Zn": 3.18, "Zn–Zn": 3.19, "Mg–Mg": 3.21}, "lowest_mixture_of_other_formulas": [{"formula": "MgO", "space_group": "Fm-3m", "share_of_atoms": 0.5, "formation_energy_eV_per_atom": -2.973, "structure_is_from": "the Materials Project"}, {"formula": "ZnO", "space_group": "P6_3mc", "share_of_atoms": 0.5, "formation_energy_eV_per_atom": -1.636, "structure_is_from": "the Materials Project"}], "energy_above_that_mixture_meV_per_atom": 51}, "measured": ["Measured on Mg0.5Zn0.5O (alloy): band gap 4.5 eV (film).", "Measured on MgZnO2 (alloy, P63mc): band gap 4.5 eV (film).", "Measured on Mg0.5Zn0.5O (alloy): band gap 4.5 eV (film, metastable solid solution)."], "structure": {"cell": {"a": 3.265, "b": 5.614, "c": 5.153}, "sites": [["Mg", "2a", 0, 0.1706, 0], ["Zn", "2b", 0.5, 0.3329, 0.5002], ["O", "2a", 0, 0.1638, 0.6163], ["O", "2b", 0.5, 0.3324, 0.1146]], "relaxed_in": "r²SCAN", "before_relaxation": {"source": "an ordered model of a disordered alloy, made by putting other elements into a structure from the Materials Project or the Crystallography Open Database and relaxing it with the learned potential PET-OMat", "space_group": "Pmc2_1", "cell": {"a": 3.305, "b": 5.688, "c": 5.239}, "sites": [["Mg", "2a", 0, 0.171, 0], ["Zn", "2b", 0.5, 0.3328, 0.4995], ["O", "2a", 0, 0.1624, 0.6181], ["O", "2b", 0.5, 0.3322, 0.1149]]}}, "notes_on_the_results": {"notes": ["Through its 4 O, Mg shares corners with 4 Mg (Mg–O–Mg 109 to 113°) and 8 Zn. Through its 4 O, Zn shares corners with 8 Mg and 4 Zn (Zn–O–Zn 107 to 111°).", "Another structure of this formula, one from the Materials Project in space group R-3m, lies 1 meV per atom below the crystal, which counts as a tie, and its volume is about 19% smaller.", "No moments survive from a start with parallel spins.", "The band gap is direct, at Γ."]}, "run_times": {"relaxation_and_ground_state": ["The learned potential PET-MAD, first guess at the structure, which DFT may not use (8 atoms): 10 s on 4 vCPUs (Intel Xeon).", "r²SCAN single point, 2 runs (8 atoms): 8 s (90 k-points, spin-polarised) and 10 s (400 k-points) on 4 vCPUs.", "r²SCAN relaxation (8 atoms, 90 k-points, 5 steps): 5 s on 4 vCPUs (AMD EPYC 9R45).", "r²SCAN single point with band energies, 2 runs (8 atoms, 90 k-points): 4 s (bands at 4 k-points) and 11 s (bands at 135 k-points) on 4 vCPUs.", "Together these used 3.2 vCPU-minutes."]}}